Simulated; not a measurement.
{"formula": "AlVO4", "space_group": "C2/m", "property": "band gap", "method": {"name": "HSE06, without phonons or spin–orbit coupling, but for the values that name the coupling", "program": "dft", "known_error": "In our tests on 25 oxides of early transition metals to which it gave 2 to 4 eV, HSE06 missed the measured gap, mostly an edge of absorption, by 0.4 eV on average, and was usually too wide."}, "notes": ["HSE06's band edges were sought on its k-mesh, at points where the ground state's bands lie at or near their edges, and where its own levels pointed to a narrower gap. So a place that symmetry doesn't fix is usually taken from those bands, and is only rough.", "Coordinates of k are in the reciprocal axes of the conventional cell."], "caution": "The crystal's structure or ground state is in some doubt; see the notes after the results.", "structure": {"cell": {"a": 11.665, "b": 3.601, "c": 6.372, "beta": 107.87}, "sites": [["Al", "4i", 0.2053, 0, 0.3179], ["V", "4i", 0.1012, 0, 0.7386], ["O", "4i", 0.0515, 0, 0.3465], ["O", "4i", 0.1405, 0, 0.0088], ["O", "4i", 0.2616, 0, 0.6476], ["O", "4i", 0.3667, 0, 0.3027]], "relaxed_in": "r²SCAN", "starting_structure": "a calculated one from the Alexandria database"}, "values": {"band_gap_eV": 3.87, "gap_type": "indirect", "valence_top_at": "near k = (0.98, 0.43, −0.49)", "conduction_bottom_at": "near k = (0.63, 0, 0.14)", "least_direct_gap_eV": 3.93, "least_direct_gap_at": "near k = (0.98, 0.39, −0.48)", "band_gap_with_spin_orbit_eV": 3.87}, "ground_state": {"method": "r²SCAN", "program": "dft", "energy_above_hull_meV_per_atom": 11, "band_gap_eV": 2.72, "magnetic_order": "none"}, "notes_on_the_results": {"notes": ["Spin–orbit coupling doesn't change the gap in r²SCAN on this structure, and so is taken not to change HSE06's.", "The remaining notes are on the crystal's structure and ground state.", "The crystal lies 11 meV per atom above another structure of this formula, one from the Materials Project in space group P-1."]}, "run_times": {"this_property": ["HSE06 single point with band energies (12 atoms, 80 k-points, bands at 8 k-points): 16 s on 16 vCPUs (AMD EPYC).", "r²SCAN+SOC single point with band energies (12 atoms, 80 k-points, with a search for the band edges over many further k-points): 8 s on 16 vCPUs (AMD EPYC).", "Together these used 6.4 vCPU-minutes.", "Of these, the runs added for a study of the band edges with spin–orbit coupling (methods run: r²SCAN+SOC) used 2.1 vCPU-minutes.", "A calculation may also rest on runs that weren't added for it."]}}